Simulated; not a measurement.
{"formula": "Ba3Ag4In7", "space_group": "C2/m", "property": "electric field gradients and quadrupole couplings", "method": {"name": "r²SCAN", "program": "dft", "known_error": "In our tests on 74 crystals, 83 quadrupole couplings of various elements lay typically 10% from the measured ones, and within 25% four times in five, though small ones can be far off."}, "notes": ["The gradients are for atoms at rest. Vzz is the tensor's principal value of largest size. A coupling is the size of eQVzz/h, for the isotope's tabulated quadrupole moment Q (Stone, IAEA, INDC(NDS)-0833, 2021). A site's number counts its element's sites in the structure's order.", "Spin–orbit coupling is left out, which can move the gradients at and beside In. In our tests it moved some heavy elements' by next to nothing, and Bi's in Bi₂Se₃ by over half."], "caution": "Some of these results are doubtful; see the notes after them.", "structure": {"cell": {"a": 17.635, "b": 4.919, "c": 10.596, "beta": 123.84}, "sites": [["Ba", "2a", 0, 0, 0], ["Ba", "4i", 0.3054, 0, 0.3081], ["Ag", "4i", 0.1279, 0, 0.8477], ["Ag", "4i", 0.3401, 0, 0.7112], ["In", "2c", 0, 0, 0.5], ["In", "4i", 0.147, 0, 0.4199], ["In", "4i", 0.325, 0, 0.9742], ["In", "4i", 0.5009, 0, 0.7118]], "relaxed_in": "r²SCAN", "starting_structure": "a calculated one from the Alexandria database"}, "values": {"sites": {"Ba1": {"Vzz_1e21_V_per_m2": -4.86, "asymmetry": 0.34, "isotope": "137Ba", "quadrupole_coupling_size_MHz": 27.7, "highest_NQR_line_MHz": 14.1}, "Ba2": {"Vzz_1e21_V_per_m2": -4.67, "asymmetry": 0.77, "isotope": "137Ba", "quadrupole_coupling_size_MHz": 26.7, "highest_NQR_line_MHz": 14.6}, "Ag1": {"Vzz_1e21_V_per_m2": 7.25, "asymmetry": 0.32}, "Ag2": {"Vzz_1e21_V_per_m2": -2.72, "asymmetry": 0.78}, "In1": {"Vzz_1e21_V_per_m2": -9.05, "asymmetry": 0.17, "Vzz_axis": "at 51° to its shortest bond (to Ag)", "isotope": "115In", "quadrupole_coupling_size_MHz": 169, "highest_NQR_line_MHz": 28.1}, "In2": {"Vzz_1e21_V_per_m2": 8.43, "asymmetry": 0.65, "Vzz_axis": "at 78° to its shortest bond (to Ag)", "isotope": "115In", "quadrupole_coupling_size_MHz": 157, "highest_NQR_line_MHz": 25.3}, "In3": {"Vzz_1e21_V_per_m2": -5.62, "asymmetry": 0.84, "Vzz_axis": "at 57° to its shortest bond (to Ag)", "isotope": "115In", "quadrupole_coupling_size_MHz": 105, "highest_NQR_line_MHz": 16.4}, "In4": {"Vzz_1e21_V_per_m2": -5.27, "asymmetry": 0.02, "Vzz_axis": "at 28° to its shortest bond (to Ag)", "isotope": "115In", "quadrupole_coupling_size_MHz": 98.4, "highest_NQR_line_MHz": 16.4}}}, "ground_state": {"method": "r²SCAN", "program": "dft", "energy_above_hull_meV_per_atom": 60, "magnetic_order": "none"}, "notes_on_the_results": {"notes": ["By Löwdin's projections, In1's p orbital along the axis of Vzz holds 0.79 electrons, and the two across it 0.65 each on average; In2's p orbital along the axis of Vzz holds 0.61 electrons, and the two across it 0.75 each on average; In3's p orbital along the axis of Vzz holds 0.80 electrons, and the two across it 0.73 each on average. These counts move charge from anions to cations, so they compare only between sites with like neighbours, and to about 0.03 electron. In our tests an imbalance of under 0.2 electron followed the gradient poorly.", "At Ba1, Ba2, Ag1 and Ag2, a coarser mesh of k-points may change the gradient by up to a quarter, or by 0.04 × 10²¹ V/m² where it is small.", "Where the asymmetry is near 1, Vzz's sign and axis say little."]}, "run_times": {"this_property": ["r²SCAN single point with electric field gradients, 2 runs (14 atoms): 25 s (240 k-points) and 44 s (540 k-points) on 16 vCPUs (AMD EPYC).", "r²SCAN single point (14 atoms, 240 k-points): 29 s on 16 vCPUs (AMD EPYC).", "Together these used 26 vCPU-minutes."]}}